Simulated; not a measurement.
{"formula": "CsYZnSe3", "space_group": "Cmcm", "property": "Bader charges", "method": {"name": "r²SCAN+rVV10, with Bader's analysis of the density", "program": "our DFT code", "known_error": "In our tests on over 100 crystals, our DFT code's and VASP's mean charges of an element differed by 0.01 e in the median, and by about 0.3 e at most, in perchlorates, where our DFT code's match a calculation with all the electrons."}, "notes": ["A Bader charge is not an oxidation state: in a salt it's usually smaller, and in an alloy it also counts how the atoms share the space.", "Our own script averages the atoms' charges, and gives any maximum of the density on a bond between two like atoms of a non-metal or metalloid to those atoms.", "The remaining notes are on the crystal's structure and ground state.", "The gap in r²SCAN+rVV10 is typically 20 to 30% too narrow, by our tests."], "structure": {"cell": {"a": 4.129, "b": 15.784, "c": 10.908}, "sites": [["Cs", "4c", 0, 0.2589, 0.25], ["Y", "4a", 0, 0, 0], ["Zn", "4c", 0, 0.5409, 0.25], ["Se", "4c", 0, 0.946, 0.25], ["Se", "8f", 0, 0.3807, 0.5587]], "relaxed_in": "r²SCAN+rVV10", "starting_structure": "a measured one from the Crystallography Open Database"}, "values": {"mean_charges_e": {"Cs": 0.81, "Y": 1.97, "Zn": 0.73, "Se": -1.17}, "mean_basin_volumes_Å3": {"Cs": 37.4, "Y": 14.9, "Zn": 14.3, "Se": 37.0}}, "ground_state": {"method": "r²SCAN+rVV10", "program": "our DFT code", "energy_above_hull_meV_per_atom": 0, "magnetic_order": "none"}, "run_times": {"this_property": ["Our DFT code, r²SCAN+rVV10 single point with Bader charges (12 atoms, 120 k-points): 41 s on 4 vCPUs (AMD EPYC)."]}}